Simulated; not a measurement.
{"formula": "SrMgPdZn", "space_group": "R3m", "property": "optical response and colour of a metal", "method": {"name": "r²SCAN", "program": "dft", "known_error": "In our tests on 21 metals, its reflectance near 633 nm missed the measured one by 4 percentage points in the median, but by 19 to 28 in copper, TiN and AuAl₂, and in an earlier test by 38 in VN."}, "notes": ["The spectrum is that of independent particles, without local fields or spin–orbit coupling. The free electrons' damping isn't calculated, but taken as 0.1 eV. The transitions between bands are smeared by 0.1 eV, and their lifetimes, which would smooth peaks and dips, are left out.", "A reflectance is a flat surface's at normal incidence, and the colour is that of its mirror reflection in daylight. They and ε are means over polarisations. The film is free-standing and has that mean ε, and the sunlight is AM1.5G. The sphere is far smaller than the wavelength, and a value for a range is a mean over photon energy.", "The lowest plasmon is taken as the first energy at which ε₁ rises through zero with an ε₂ under 2, or under 5 if that zero is sharp. The strongest peak of energy loss can lie far higher."], "structure": {"cell": {"a": 4.572, "c": 16.233}, "sites": [["Sr", "3a", 0, 0, 0], ["Mg", "3a", 0, 0, 0.4897], ["Pd", "3a", 0, 0, 0.8117], ["Zn", "3a", 0, 0, 0.1941]], "relaxed_in": "r²SCAN", "starting_structure": "a calculated one from the Alexandria database"}, "values": {"unscreened_plasma_energy_of_free_electrons_eV": 5.37, "least_unscreened_plasma_energy_over_polarisations_eV": 3.66, "polarisation_of_plasmon_and_onset": "across c", "lowest_plasmon_eV": 7.34, "interband_onset_eV": null, "reflectance_percent": {"450 nm": 58, "550 nm": 66, "633 nm": 70, "650 nm": 71}, "permittivity_at_633_nm": {"ε1": -10, "ε2": 5.8}, "interband_ε2": {"0.5 eV": 60, "0.75 eV": 40, "1 eV": 25, "1.25 eV": 15, "1.5 eV": 9.7, "2 eV": 5.2, "3 eV": 4.3, "5 eV": 3.1}, "plasmonic_quality_−ε1/ε2_at_633_nm": 1.7, "colour_CIELAB": {"L*": 85, "a*": -1, "b*": 9, "C*": 9}, "sunlight_absorbed_by_an_opaque_piece_percent": 29, "daylight_through_a_10_nm_film_percent": 55, "width_of_hyperbolic_range_eV": 0.0, "absorption_of_a_small_sphere_in_water_um2_per_um3": {"400 to 700 nm": 42, "700 to 1350 nm": 5.8}, "mean_interband_ε2_from_800_to_2500_nm": 29}, "ground_state": {"method": "r²SCAN", "program": "dft", "energy_above_hull_meV_per_atom": 27, "magnetic_order": "none"}, "notes_on_the_results": {"notes": ["The free electrons' plasma energy is 5.37 eV (6.0 across c and 3.7 along c). The plasmon is given for light polarised across c, where the crystal conducts best. With the transitions between bands, the lowest plasmon lies at 7.34 eV, where that polarisation's ε₁ rises through zero and ε₂, with the free electrons' part, is 1.5. By axis, the lowest plasmons are: 7.34 eV across c and none under 8 eV (a zero at 2.21 eV is too damped) along c.", "Up to 8 eV, the mean ε₂ of the transitions between bands has a local peak of 5.4 at 3.4 eV. For light polarised across c, the ε₂ of the transitions between bands is already over 1 at 0.3 eV, the lowest energy that is looked at, so no onset is given. A clear window, in which it stays under 1 just above the plasmon, is looked for only where the plasmon lies under 5 eV.", "At 633 nm, by axis, ε is −14 + 5.1i across c and −1.4 + 7.2i along c. Depending on the polarisation, it reflects 85% across c and 41% along c, a contrast of 43 points by the unrounded values.", "Between 0.5 and 5 eV, a small sphere of it in water absorbs with its most prominent peak at 2.78 eV, where its cross-section for each volume is 99 μm² per μm³ and ε is −3.6 + 2.3i for the polarisation that absorbs most. The sphere's plasmon needs ε₁ near −3.5 and a small ε₂.", "From 4.20 eV to 4.93 eV, ε₁ is negative for one polarisation and positive for another, and that is the widest of several such stretches. But to count as hyperbolic it has to be larger in size than ε₂ in both, and no such range is 0.05 eV wide. Within that stretch it comes nearest at 4.68 eV, where ε is −1.4 + 2.3i across c and 0.86 + 4.5i along c."]}, "run_times": {"this_property": ["r²SCAN single point with independent-particle optics (4 atoms, 675 k-points, 64 bands, k·p interpolation between the k-points): 50 s on 4 vCPUs (AMD EPYC)."]}}